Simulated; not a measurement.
{"step": "SiCl4* → SiCl3* + Cl*", "covered_by": "Br*, 10 in the cell, or 7.4 a nm²", "face": "Mo₃Si(110)", "about": "Part of a network of reactions for the thermal atomic layer deposition of Mo3Si on itself. The slab was cut from the crystal at rev-vdW-DF2's lattice (a = 4.891 Å), and is 6.7 Å thick, with its lowest 44% of atoms held and Si outermost. In rev-vdW-DF2 it had the lowest surface energy of 15 endings of 5 low-index faces that aren't polar, each in its smallest cell, at chemical potentials midway between those of the film's equilibria with its two neighbouring solids. In rev-vdW-DF2's tests of this slab with Cl, CO and an adatom, a finer k-mesh than the energies' moved an energy of adsorption by up to 0.008 eV (0.5%), a wider cell (where the site was the same) by 0.005 eV (0.3%), and more held layers by 0.05 eV (3.1%), where the percentages are of those energies' mean size.", "method": "Plane-wave PAW DFT in our DFT code. rev-vdW-DF2 made the structures and vibrations, from starts that learned potentials proposed, and r²SCAN+rVV10, optB88-vdW and RPBE are single points on those structures. optB88-vdW is close kin to rev-vdW-DF2, so their agreement shows little. RPBE has no dispersion, so it binds large fragments too weakly, to the slab and to each other. A star marks what is adsorbed. Energies are electronic, with no zero-point energy unless they say so. PET-MAD ran with D3 dispersion. The slab is Mo48Si24, with its lowest 32 atoms held, in a cell of 1.35 nm² by 25 Å, with a dipole correction. Its k-mesh is 2×2 shifted for structures and 3×3 shifted for energies, which are extrapolated from a Gaussian smearing of 0.2 eV. Each energy had a search for lower electronic states. rev-vdW-DF2's also tested for a magnet, and the other methods have spin only where it found one. In a bond or a structure the slab's atoms are marked (s) and the layer's (l), and z is from the slab's highest atom under the layer alone. Atoms count as bonded within 1.22 times the sum of their covalent radii plus 0.1 Å, and hollows of different stacking aren't told apart. Wavenumbers are with the slab held still, so by the reduced mass the stretch of a bond to one of its atoms is too low, by up to about half where that atom is much the lighter. The layer is held still too, so the stretch of a heavy atom's bond to one of its light atoms can be several times too low. The layer's copies are spectators, and whatever the equation names is added to them. Every structure has that same count, which stay whole on the slab but are arranged anew, and its energy is taken against the layer alone, as its own search arranged it, which needn't be the lowest way. What is added can squeeze the spectators into the rest of a small cell, which can cost more than on a wide face at this coverage. Only a metal atom that is added, bare or in a complex, may bond to spectators, and not if one of its ligands is their like. Any other bond to one counts as another species, and so as another step. Whether such a layer would form, or last at a process's temperature, isn't tested here. Each reactant and product is at its lowest found, in a cell of its own with the whole layer. But SiCl4* was sought by landing the free molecule, so a lower form may lie behind a barrier. A path may pass through such a form, and the values still count from the given one.", "the_layer_alone_in_rev-vdW-DF2": {"copies_by_their_bonds": {"Br to 1 Mo and 1 Si": 6, "Br to 1 Mo": 2, "Br to 1 Si": 2}}, "search": "The learned potential PET-MAD began 18 scans and 40 guesses with the bonds half made, tried tops in 128 further arrangements of the spectators, and refined the lowest. DFT tried 1 of its lowest paths, and a lower one may exist. Moves between sites, of the spectators too, are taken to be faster than the step.", "known_errors": ["Against 15 barriers of small molecules on Ru, Rh, Ir and NiAl, derived from measurements (three are those of functionals that match molecular beams, one of them RPBE), the mean absolute error was 0.41 eV (46% of the mean size) in rev-vdW-DF2, 0.50 (55%) in r²SCAN+rVV10, 0.35 (39%) in optB88-vdW and 0.16 (18%) in RPBE. On average rev-vdW-DF2 put the 7 from the gas 0.56 eV (77%) too low, the 5 splittings on the surface 0.29 eV (31%) too low and the 3 recombinations 0.28 eV (22%) too high. In rev-vdW-DF2, 29 differences between them of over 0.2 eV (0.87 on average) were 58% off, and 86% had the right sign. So rev-vdW-DF2 missed our pass mark (0.2 eV and 25%, with differences under 50% off and 85% right in sign). RPBE met it. Trends between faces are barely tested. No measured case had a halogen, a precursor or a large ligand, or was on Mo or a silicide.", "That check is of clean faces. Among spectators only two values were checked, water's binding among O on Ru and CO's barrier to burning among O on Rh (with 0.44 of a layer, against the measured 0.5), and the mean absolute error was 0.18 eV (20% of the mean size) in rev-vdW-DF2, 0.33 (37%) in r²SCAN+rVV10, 0.18 (21%) in optB88-vdW and 0.27 (30%) in RPBE. These are too few for a pass.", "A lower arrangement may exist. A fragment that is no step's reactant has seldom had such a start.", "Of 161 random states and tops on covered faces, a search twice as long from another seed found one lower by over 0.1 eV for 29 (18%), by 1.12 eV at most, and only a higher one for 25. It found one for 1 of the 2 that had none.", "In 14 random cases with no spin in the narrower cells, VASP's r²SCAN+rVV10 gave the saddles' heights over their two ends within 0.008 eV of this program's on average (1.0% of their mean size), and 0.04 eV at worst."], "outcome": "The top is a saddle that was converged on DFT's forces, with a negative curvature along its mode. DFT relaxations from its two sides gave the structures before and after it. Those could stop at 0.05 eV/Å, so either may be a shelf and no true minimum. The Si–Cl distance is already 3.02 Å in the minimum before this saddle, which is past what counts as a bond. DFT also followed that first stretch, and its top lies 0.01 eV lower in rev-vdW-DF2.", "top_above_the_reactants_eV": {"covered": {"rev-vdW-DF2": 2.48, "r²SCAN+rVV10": 2.73, "optB88-vdW": 2.56, "RPBE": 3.77, "range": "1.29 eV, 45% of their mean size (0.25 eV without RPBE)"}, "clean": {"rev-vdW-DF2": 0.26, "r²SCAN+rVV10": 0.35, "optB88-vdW": 0.33, "RPBE": 0.62}}, "top_above_the_free_molecule_eV": {"covered": {"rev-vdW-DF2": 2.14, "r²SCAN+rVV10": 2.36, "optB88-vdW": 2.08, "RPBE": 3.95, "range": "1.87 eV, 71% of their mean size (0.28 eV without RPBE)", "signs": "agree"}, "clean": {"rev-vdW-DF2": -0.17, "r²SCAN+rVV10": -0.12, "optB88-vdW": -0.21, "RPBE": 0.92}}, "rates": {"about": "By transition-state theory, at kT/h over the highest in free energy of the top and the two sides, with no tunnelling, diffusion or count of equivalent paths. Where two fragments meet, a constant is per site, and is to be multiplied by both coverages. The adsorbate's atoms vibrate harmonically on a rigid slab, with imaginary modes and those under 50 cm⁻¹ raised to that, which understates the entropy of what is loosely bound. They leave out the layer's own vibrations and the entropy of its arrangements. The products apart have no energy here, so no rise to them is counted.", "°C": [200, 300, 400], "forward": {"rev-vdW-DF2_zero_point_change_to_the_top_eV": -0.03, "rev-vdW-DF2_prefactor_over_the_top_at_300_°C_per_s": "5.2e+11", "log10_rate_constant_per_s": {"rev-vdW-DF2": [-14.4, -9.8, -6.6], "r²SCAN+rVV10": [-17.1, -12.1, -8.5], "optB88-vdW": [-15.2, -10.5, -7.2], "RPBE": [-28.1, -21.1, -16.2], "range": [13.7, 11.3, 9.6], "range_without_RPBE": [2.7, 2.3, 1.9]}}, "from_the_gas": {"about": "Of an ideal gas that is trapped at every collision, and then either leaves or takes this step, on 15 sites a nm². It assumes a free way to where the path begins, which may be a ready hole in the layer, so the real chance may be orders of magnitude lower.", "collisions_per_site_and_s_at_10_Pa": [6200.0, 5600.0, 5200.0], "log10_chance_per_collision_if_the_way_in_is_free": {"rev-vdW-DF2": [-27.1, -22.9, -20.0], "r²SCAN+rVV10": [-29.4, -24.9, -21.6], "optB88-vdW": [-26.5, -22.5, -19.6], "RPBE": [-46.4, -38.9, -33.6], "range": [19.9, 16.4, 14.0], "range_without_RPBE": [2.9, 2.4, 2.0]}}}, "in_rev-vdW-DF2": {"apart": {"SiCl4*": "it lies clear of the slab", "Cl*": "Cl to 1 Si"}, "along_the_path": {"before": {"eV_against_the_top_on_the_structures_mesh": -0.02, "parting_Si2–Cl5_Å": 3.02, "bonded": "Cl to 1 Mo"}, "top": {"eV_against_the_top_on_the_structures_mesh": 0.0, "parting_Si2–Cl5_Å": 3.42, "bonded": "Cl to 1 Mo and 1 Si"}, "after": {"eV_against_the_top_on_the_structures_mesh": -0.15, "parting_Si2–Cl5_Å": 3.91, "bonded": "Si to 1 Si; Cl to 1 Mo and 1 Si"}}, "at_the_top": {"bonds_to_the_slab_Å": {"Cl5–Mo(s)": [2.37], "Cl5–Si(s)": [2.64]}, "own_bonds_Å": {"Cl1–Si2": 2.1, "Si2–Cl3": 2.1, "Si2–Cl4": 2.11}, "bader_charge_e": -0.7, "bader_charges_e": {"Cl1": -0.71, "Si2": 1.91, "Cl3": -0.71, "Cl4": -0.69, "Cl5": -0.5}, "work_function_eV": {"the_layer_alone": 5.41, "with_it": 5.97}, "wavenumbers_cm-1": "24 49 68 73 87 104 117 139 173 191 238 303 419 451 479", "to_the_nearest_spectators_Å": ["Si2–Br(l) 3.14", "Cl1–Br(l) 3.17", "Cl3–Br(l) 3.25"], "structure_Å": "Cl1 0.00 0.00 4.08; Si2 -0.56 -1.77 3.11; Cl3 -2.39 -2.24 4.04; Cl4 0.68 -3.08 4.21; Cl5 2.27 -2.92 1.56; Mo(s) 1.81 -2.50 -0.73; Si(s) 3.39 -4.53 -0.21; Br(l) -2.63 0.19 1.79; Br(l) 0.56 1.85 1.56; Br(l) -3.51 -4.05 1.59"}}, "notes": ["On the clean face, the reactants are still whole on both sides of the saddle, so it only changes how they're bound.", "In RPBE the reactant lies above the free molecule at this structure, so barriers and rates from that state mean little there."], "doubts": ["Some of these results are doubtful; see the notes after them."], "notes_on_the_results": {"doubts": ["On a rigid slab the saddle has no imaginary mode, so its lowest one is left out of the rates."]}, "run_times": ["a search for a fragment's layers with the learned potential PET-MAD (92 atoms): 2,892 s on 16 vCPUs (AMD EPYC).", "anneals by molecular dynamics, and relaxations with a learned potential, and not DFT (82 atoms): 86 s on one shared H100.", "relaxations with a learned potential, and not DFT (82 atoms): 2 s on one shared H100.", "rev-vdW-DF2 relaxation of a slab in our DFT code, 5 runs (82 atoms): 75 to 110 s each on 16 vCPUs (AMD EPYC, Intel Xeon).", "rev-vdW-DF2 single point on a slab in our DFT code, with a search for lower electronic states, 4 runs (82 to 87 atoms): 21 to 459 s each on 16 vCPUs (AMD EPYC, Intel Xeon).", "a search for a fragment's poses with the learned potential PET-MAD (77 atoms): 465 s on 16 vCPUs (AMD EPYC).", "a search for a step's saddles with the learned potential PET-MAD, 2 runs (77 to 87 atoms): 1,714 to 2,348 s each on 16 vCPUs (AMD EPYC).", "a search for a fragment's poses among spectators with the learned potential PET-MAD (87 atoms): 469 s on 16 vCPUs (Intel Xeon).", "rev-vdW-DF2 search for a saddle and its ends in our DFT code, with the learned potential PET-MAD choosing the steps, 2 runs (87 atoms): 2,222 to 4,462 s each on 16 vCPUs (AMD EPYC, Intel Xeon).", "r²SCAN+rVV10 single point on a slab in our DFT code, with a search for lower electronic states, 2 runs (82 to 87 atoms): 125 to 448 s each on 16 vCPUs (AMD EPYC, Intel Xeon).", "optB88-vdW single point on a slab in our DFT code, with a search for lower electronic states, 2 runs (82 to 87 atoms): 44 to 175 s each on 16 vCPUs (AMD EPYC, Intel Xeon).", "RPBE single point on a slab in our DFT code, with a search for lower electronic states, 2 runs (82 to 87 atoms): 41 to 86 s each on 16 vCPUs (AMD EPYC, Intel Xeon).", "rev-vdW-DF2 force constants of an adsorbate by finite differences in our DFT code (87 atoms): 1,570 s on 16 vCPUs (Intel Xeon)."]}